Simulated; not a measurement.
{"formula": "LiCrP2O7", "space_group": "P2_1", "property": "surface energy and band edges", "of": {"face": "(0 0 1)", "termination": "O, with PO at 1.34 Å and O at 1.71 Å beneath it as cut"}, "method": {"name": "r²SCAN+U (U = 1 eV on Cr) on a slab, with HSE06 for the band edges that are marked so", "program": "dft", "known_error": "Magnets with a gap are untested, and on ten faces of other crystals ionisation energies were on average 0.8 eV too low in r²SCAN and 0.4 eV off in HSE06, and up to 1.7 and 1.1 too low. No slab in those tests had a U."}, "notes": ["The slab was started in the crystal's magnetic order, and no other was tried at the face.", "The band edges are the crystal's own, and leave out the face's states in the gap.", "The moments are sizes, for each element's outermost atoms, however deep those lie. Each is within a sphere whose radius is about 0.4 of its atom's shortest bond, so a change in that bond at the face changes the value by that alone.", "The cut isn't flat, but goes round some atoms.", "With a U, the d or f electrons at a face may have several states, and no other was sought.", "The slab is bare and stoichiometric. A learned potential (PET-OMat) chose its cut and starting positions, from which r²SCAN+U relaxed it, with its middle held. A reconstruction may have been missed.", "The remaining notes are on the crystal's structure and ground state.", "In our tests on oxides, the gap in r²SCAN with a U missed measured ones by 0.5 eV on average, and was about as often too wide as too narrow.", "r²SCAN+U can choose the wrong magnetic order, or give one to a crystal that really has none."], "caution": "Some of these results are doubtful; see the notes after them.", "structure": {"cell": {"a": 4.791, "b": 8.01, "c": 6.94, "beta": 108.9}, "sites": [["Li", "2a", 0.1782, 0, 0.1754], ["Cr", "2a", 0.2161, 0.3645, 0.2287], ["P", "2a", 0.2082, 0.0812, 0.5852], ["P", "2a", 0.4021, 0.6847, 0.0219], ["O", "2a", 0.0629, 0.5431, 0.3573], ["O", "2a", 0.1313, 0.1712, 0.3819], ["O", "2a", 0.1854, 0.8291, 0.9776], ["O", "2a", 0.2492, 0.5165, 0.0111], ["O", "2a", 0.3944, 0.9273, 0.5864], ["O", "2a", 0.3952, 0.183, 0.1067], ["O", "2a", 0.4022, 0.2159, 0.7463]], "relaxed_in": "r²SCAN+U (U = 1 eV on Cr)", "starting_structure": "a measured one from the Crystallography Open Database", "slab": {"atoms": 66, "thickness_A": 19.7, "surface_cell": {"a": 4.79, "b": 8.01, "gamma": 90.0}}}, "values": {"surface_energy_J_per_m2": 1.08, "ionisation_energy_eV": 9.3, "electron_affinity_eV": 6.19, "ionisation_energy_hse06_eV": 10.4, "electron_affinity_hse06_eV": 5.73, "gap_at_face_eV": 1.82, "filled_surface_states_above_valence_top_eV": 0.99, "empty_surface_states_below_conduction_bottom_eV": 0.31, "tensile_surface_stress_averaged_over_directions_N_per_m": 0.0, "outer_atoms_move_out_from_slab_middle_A": {"O": -0.02}, "moment_within_spheres_of_topmost_atoms_μB": {"Cr": 2.34}, "their_moment_within_spheres_in_the_crystal_μB": {"Cr": 2.43}}, "ground_state": {"method": "r²SCAN+U", "program": "dft", "energy_above_hull_meV_per_atom": 0, "magnetic_order": "ferromagnetic", "kind_of_order_is_decided_in_this_method": false}, "notes_on_the_results": {"notes": ["The surface stress isn't converged with thickness: a thinner slab gives 0.3 N/m.", "The cut breaks 5.2 Cr–O (1.99 Å) and 5.2 Li–O (2.05 Å) bonds per nm², besides 5.2 Li–O (2.76 Å) contacts, for the two new faces together.", "The remaining notes are on the crystal's structure and ground state.", "The magnetic order is undecided, since the lowest states are too close to rank with confidence.", "The gap depends on the order: in r²SCAN+U and on the same k-points, another state, with opposed spins and no net moment, has a gap that is 0.31 eV wider."]}, "run_times": {"this_property": ["The learned potential PET-OMat, first guess at the structure, which DFT may not use (22 atoms): 15 s on 4 vCPUs (AMD EPYC).", "The learned potential PET-OMat, screening and relaxations of candidate slabs, 5 runs: from 3.0 min (at most 96 atoms, 1 face) to 13 min (at most 96 atoms, 13 faces) on 16 vCPUs (AMD EPYC), summing to 30 min.", "r²SCAN+U single point, 19 runs (spin-polarised): from 13 s (22 atoms, 60 k-points) to 24 min (132 atoms, 48 k-points, cell with vacuum) on 16 vCPUs (AMD EPYC), summing to 76 min.", "r²SCAN+U relaxation in a fixed cell, 7 runs (spin-polarised, cell with vacuum): from 50 s (44 atoms, 8 k-points, 6 steps) to 16 min (132 atoms, 24 k-points, 9 steps) on 16 vCPUs (AMD EPYC), summing to 35 min.", "r²SCAN+U single point with band energies, 3 runs (spin-polarised, cell with vacuum): from 1.8 min (66 atoms, 15 k-points, bands at 22 k-points) to 18 min (132 atoms, 48 k-points, bands at 17 k-points) on 16 vCPUs (AMD EPYC), summing to 23 min.", "r²SCAN+U single point with band energies, 2 runs (22 atoms, bands at 1 k-point, spin-polarised): 21 s (24 k-points) and 28 s (45 k-points) on 4 vCPUs (AMD EPYC).", "HSE06 single point with band energies (22 atoms, 24 k-points, bands at 3 k-points, spin-polarised): 42 s on 16 vCPUs (AMD EPYC).", "HSE06 single point, 3 runs (spin-polarised, cell with vacuum): from 1.9 min (44 atoms, 6 k-points) to 13 min (88 atoms, 9 k-points) on 16 vCPUs (AMD EPYC), summing to 17 min.", "Together these used 48 vCPU-hours.", "These runs were for 4 cuts of its faces together."]}}